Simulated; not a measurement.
{"formula": "Y2Pt3AgAl4", "space_group": "P-4m2", "property": "optical response and colour of a metal", "method": {"name": "r²SCAN", "program": "dft", "known_error": "In our tests on 21 metals, its reflectance near 633 nm missed the measured one by 4 percentage points in the median, but by 19 to 28 in copper, TiN and AuAl₂, and in an earlier test by 38 in VN."}, "notes": ["The spectrum is that of independent particles, without local fields or spin–orbit coupling. The free electrons' damping isn't calculated, but taken as 0.1 eV. The transitions between bands are smeared by 0.1 eV, and their lifetimes, which would smooth peaks and dips, are left out.", "A reflectance is a flat surface's at normal incidence, and the colour is that of its mirror reflection in daylight. They and ε are means over polarisations. The film is free-standing and has that mean ε, and the sunlight is AM1.5G. The sphere is far smaller than the wavelength, and a value for a range is a mean over photon energy.", "The lowest plasmon is taken as the first energy at which ε₁ rises through zero with an ε₂ under 2, or under 5 if that zero is sharp. The strongest peak of energy loss can lie far higher. Over 8 eV ε₁ often grazes zero, so the plasmon can be many eV wide, and another zero could have counted. Its energy hasn't been tested against measurement."], "structure": {"cell": {"a": 4.223, "c": 10.447}, "sites": [["Y", "2g", 0, 0.5, 0.2574], ["Pt", "1a", 0, 0, 0], ["Pt", "2g", 0, 0.5, 0.6329], ["Ag", "1b", 0.5, 0.5, 0], ["Al", "1c", 0.5, 0.5, 0.5], ["Al", "1d", 0, 0, 0.5], ["Al", "2g", 0, 0.5, 0.8652]], "relaxed_in": "r²SCAN", "starting_structure": "a calculated one from the Alexandria database"}, "values": {"unscreened_plasma_energy_of_free_electrons_eV": 4.71, "least_unscreened_plasma_energy_over_polarisations_eV": 3.09, "polarisation_of_plasmon_and_onset": "across c", "lowest_plasmon_eV": 14.72, "interband_onset_eV": null, "reflectance_percent": {"450 nm": 52, "550 nm": 60, "633 nm": 64, "650 nm": 65}, "permittivity_at_633_nm": {"ε1": -9.7, "ε2": 13}, "interband_ε2": {"0.5 eV": 103, "0.75 eV": 54, "1 eV": 36, "1.25 eV": 24, "1.5 eV": 19, "2 eV": 12, "3 eV": 5.4, "5 eV": 7.7}, "plasmonic_quality_−ε1/ε2_at_633_nm": 0.73, "colour_CIELAB": {"L*": 82, "a*": 1, "b*": 8, "C*": 8}, "sunlight_absorbed_by_an_opaque_piece_percent": 34, "daylight_through_a_10_nm_film_percent": 36, "width_of_hyperbolic_range_eV": 0.0, "absorption_of_a_small_sphere_in_water_um2_per_um3": {"400 to 700 nm": 30, "700 to 1350 nm": 4.8}, "mean_interband_ε2_from_800_to_2500_nm": 42}, "ground_state": {"method": "r²SCAN", "program": "dft", "energy_above_hull_meV_per_atom": 45, "magnetic_order": "none"}, "notes_on_the_results": {"notes": ["The free electrons' plasma energy is 4.71 eV (5.3 across c and 3.1 along c). The plasmon is given for light polarised across c, where the crystal conducts best. That polarisation's ε₁ first rises through zero at 3.28 eV, but with an ε₂ of 4.7 that is too damped to count as a plasmon. With such a loss a zero counts only if its width is under a fifth of its energy, and this one's width is 0.90 eV. The lowest zero that is sharp, or has little loss, is the plasmon at 14.72 eV.", "Up to 8 eV, the mean ε₂ of the transitions between bands has a local peak of 8.7 at 4.6 eV. For light polarised across c, the ε₂ of the transitions between bands is already over 1 at 0.3 eV, the lowest energy that is looked at, so no onset is given. A clear window, in which it stays under 1 just above the plasmon, is looked for only where the plasmon lies under 5 eV.", "At 633 nm, by axis, ε is −6.8 + 12i across c and −15 + 15i along c. Depending on the polarisation, it reflects 60% across c and 73% along c, a contrast of 13 points.", "Between 0.5 and 5 eV, a small sphere of it in water absorbs with its most prominent peak at 2.96 eV, where its cross-section for each volume is 50 μm² per μm³ and ε is −2.9 + 6.1i for the polarisation that absorbs most. By 5 eV that cross-section has risen further, to 62. The sphere's plasmon needs ε₁ near −3.5 and a small ε₂.", "From 4.38 eV to 4.87 eV, ε₁ is negative for one polarisation and positive for another, and that is the widest of several such stretches. But to count as hyperbolic it has to be larger in size than ε₂ in both, and no such range is 0.05 eV wide. Within that stretch it comes nearest at 4.63 eV, where ε is 1.0 + 8.1i across c and −1.3 + 10i along c."]}, "run_times": {"this_property": ["r²SCAN single point with independent-particle optics (10 atoms, 300 k-points, 75-point k-mesh for the optics, 138 bands, k·p interpolation between the k-points): 68 s on 4 vCPUs (Intel Xeon)."]}}